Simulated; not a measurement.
{"formula": "CrTa2O5N", "space_group": "Cm", "property": "orbital make-up of the electronic states", "method": {"name": "r²SCAN+U (U = 1 eV on Cr), with Löwdin's projections of the states", "program": "our DFT code", "known_error": "In our tests on eleven compounds of Cr to Ni, VASP's U, which acts on other orbitals than our DFT code's, gave the d states 1 to 9 points more of the valence edge, in one made the lowest empty state another band's, and moved the d states' centre up by up to 0.4 eV and the anion's p down by up to 0.6 in the five where those were compared, while another choice of orbitals often changes a share by 10 to 60% of itself."}, "notes": ["Our DFT code projects the states on free atoms' orbitals, made orthogonal by Löwdin's method, and our own script averages over energy, so counts and shares are approximate.", "A shell's centre is the mean energy of the middle 80% of its filled states, over all its element's atoms, and its marks are the means around their 10% and 90% points. Its count includes its share of the bonds, so a formally empty shell has one too.", "What a shell has below the lowest energy that is counted, as in the 2s bands of N, O and F, is left out, so its count can be short.", "Energies are from the valence-band top, and states are counted down to −12 eV. A shell may have gaps between its marks, so its centre is a mean and needn't be a level. Weight in a distant band can pull a mark far out, and the centre too.", "The U lowers the filled states of the shell that it acts on and raises the empty ones, so these figures depend on its size.", "The shares of the highest filled and the lowest empty state are means over any states that are degenerate with them. Those within 0.3 eV can differ, since a flatter band nearby can outweigh that state.", "The rest of the states lies in shells that aren't named, such as most elements' outer s, or in no orbital, as between the atoms. Most metals' empty p shells aren't projected on, so their neighbours' counts and shares take in part of that weight.", "These states are calculated without spin–orbit coupling, which would split Ta 5d.", "The remaining notes are on the crystal's structure and ground state.", "In our tests on oxides, the gap in r²SCAN with a U missed measured ones by 0.5 eV on average, and was about as often too wide as too narrow.", "r²SCAN+U can choose the wrong magnetic order, or give one to a crystal that really has none."], "caution": "The crystal's structure or ground state is in some doubt; see the notes after the results.", "values": {"filled_shells": {"Cr 3d": {"electrons_per_atom": 4.1, "centre_eV": -2.29, "lower_mark_eV": -5.3, "upper_mark_eV": -0.4}, "Ta 5d": {"electrons_per_atom": 2.3, "centre_eV": -4.47, "lower_mark_eV": -6.2, "upper_mark_eV": -1.5}, "O 2p": {"electrons_per_atom": 4.9, "centre_eV": -3.69, "lower_mark_eV": -5.9, "upper_mark_eV": -1.5}, "N 2p": {"electrons_per_atom": 4.1, "centre_eV": -2.18, "lower_mark_eV": -5.0, "upper_mark_eV": -0.5}}, "shares_within_0.3_eV_of_the_valence_band_top_percent": {"Cr 3d": 33, "N 2p": 29, "O 2p": 26, "Ta 5d": 10, "the rest": 2}, "shares_within_0.3_eV_of_the_conduction_band_bottom_percent": {"Ta 5d": 48, "Cr 3d": 36, "O 2p": 8, "N 2p": 1, "the rest": 7}, "shares_of_the_highest_filled_state_percent": {"N 2p": 40, "O 2p": 29, "Cr 3d": 21, "Ta 5d": 8, "the rest": 2}, "shares_of_the_lowest_empty_state_percent": {"Ta 5d": 50, "Cr 3d": 40, "O 2p": 4, "N 2p": 1, "the rest": 6}}, "structure": {"cell": {"a": 6.648, "b": 6.651, "c": 9.15, "beta": 90.41}, "sites": [["Cr", "2a", 0, 0, 0], ["Cr", "2a", 0.498, 0, 0.4989], ["Ta", "2a", 0.0062, 0, 0.3319], ["Ta", "2a", 0.5109, 0, 0.1547], ["Ta", "2a", 0.5158, 0, 0.8247], ["Ta", "2a", 0.9901, 0, 0.6692], ["O", "2a", 0.2983, 0, 0.3325], ["O", "2a", 0.3026, 0, 0.6658], ["O", "2a", 0.3028, 0, 0.0028], ["O", "2a", 0.6952, 0, 0.3315], ["O", "4b", 0.0006, 0.1944, 0.4976], ["O", "4b", 0.0043, 0.195, 0.8317], ["O", "4b", 0.4984, 0.3045, 0.17], ["N", "2a", 0.699, 0, 0.0002], ["N", "2a", 0.6985, 0, 0.663]], "relaxed_in": "r²SCAN+U (U = 1 eV on Cr)", "starting_structure": "a calculated one from the Alexandria database"}, "ground_state": {"method": "r²SCAN+U", "program": "our DFT code", "energy_above_hull_meV_per_atom": 50, "magnetic_order": "antiferromagnetic"}, "notes_on_the_results": {"notes": ["The remaining notes are on the crystal's structure and ground state.", "Another structure of this formula, one from the Materials Project in space group Pmn2_1, lies 9 meV per atom below the crystal.", "In rougher runs, whose k-points may differ, another magnetic order lies only 1.1 meV per Cr above the one that is given, and has a gap in r²SCAN+U that is about 0.3 eV narrower."]}, "run_times": {"this_property": ["Our DFT code, r²SCAN+U single point with density of states (36 atoms, 54 k-points, 504-point k-mesh for the density of states, spin-polarised): 19 min on 16 vCPUs (Intel Xeon)."]}}